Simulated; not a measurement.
{"formula": "Sr5TaN4F2", "space_group": "Amm2", "property": "Bader charges", "method": {"name": "r²SCAN, with Bader's analysis of the density", "program": "our DFT code", "known_error": "In our tests on over 100 crystals, our DFT code's and VASP's mean charges of an element differed by 0.01 e in the median, and by about 0.3 e at most, in perchlorates, where our DFT code's match a calculation with all the electrons."}, "notes": ["A Bader charge is not an oxidation state: in a salt it's usually smaller, and in an alloy it also counts how the atoms share the space.", "Our own script averages the atoms' charges, and gives any maximum of the density on a bond between two like atoms of a non-metal or metalloid to those atoms.", "The values leave out spin–orbit coupling.", "The remaining notes are on the crystal's structure and ground state.", "r²SCAN can choose the wrong magnetic order, or give one to a crystal that really has none."], "caution": "Some of these results are doubtful; see the notes after them.", "values": {"mean_charges_e": {"Sr": 1.44, "Ta": 2.36, "N": -1.86, "F": null}, "mean_basin_volumes_Å3": {"Sr": 19.2, "Ta": 12.9, "N": 20.0, "F": null}, "electrons_outside_the_atoms_per_formula_unit": null}, "structure": {"cell": {"a": 7.378, "b": 10.081, "c": 6.092}, "sites": [["Sr", "2a", 0, 0, 0], ["Sr", "8f", 0.2716, 0.1767, 0.4972], ["Ta", "2b", 0.5, 0, 0.0067], ["N", "4c", 0.287, 0, 0.1982], ["N", "4e", 0.5, 0.1597, 0.8194], ["F", "4d", 0, 0.2266, 0.7988]], "relaxed_in": "r²SCAN", "starting_structure": "a calculated one from the Alexandria database"}, "ground_state": {"method": "r²SCAN", "program": "our DFT code", "energy_above_hull_meV_per_atom": 70, "magnetic_order": "antiferromagnetic"}, "notes_on_the_results": {"notes": ["The density has maxima away from the nuclei, whose electrons belong to no atom.", "Some are so faint that a small change of the density could remove them. F has −0.90 e with them and about −1.02 without, so its charge is not settled.", "For the same reason we give no value for the electrons outside the atoms or F's mean volume.", "The basins leave out 3% of the cell, where the density is under 0.001 electrons per bohr³ or belongs to no atom.", "The remaining notes are on the crystal's structure and ground state.", "Each spin is spread over several atoms or lies between them. The spin density's absolute value adds up to 0.93 μB per formula unit, and the moments within atomic spheres, without their signs, to 0.16. The state that counts as parallel spins has a net moment of 1.00 μB per formula unit."]}, "run_times": {"this_property": ["Our DFT code, r²SCAN single point with Bader charges (24 atoms, 90 k-points, spin-polarised): 5.5 min on 4 vCPUs (Intel Xeon)."]}}